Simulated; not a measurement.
{"material": "amorphous SiO₂/largely crystalline HfO₂ with an oxide layer of 75% Zr and 25% P", "family": "dipole layers between amorphous silica and largely crystalline hafnia", "design": {"dopant": "P", "codopant": "Zr", "share": 75}, "added_cations_1e14_per_cm2": {"P": 1.81, "Zr": 5.44}, "method": "Learned potentials made this structure. NEP89 quenched the two films, and PET-MAD relaxed them, and then, with every mass set to 25 u, melted the middle of the stack at 5000 K, held it at 3200 K for 4.5 ps, cooled it to 1400 K in 9 ps and then to 100 K, and relaxed it. r²SCAN at 500 eV (PAW, Γ point, dipole correction) then relaxed it for up to 12 steps, towards 0.12 eV/Å. Atoms tagged 0 stayed where the potentials put them, and those tagged 2 moved as one body. The undoped stacks' and crystalline oxides' values were calculated beforehand in the DFT code, with the same PAW files. A threshold shift is the vacuum step of a blank, which is the same stack with a layer of HfO₂, less this stack's. In trials with P alone, no chain of bonds joined the silica to the hafnia in 3 of 16 cells. The shift of such a cell is that of two separate faces with the oxide between them, and not of a bonded gate stack.", "check_against_measurements": "This method missed its check: for six elements, differences between mean shifts were 0.32 V off, where 0.25 was allowed and predicting no change gives 0.44. That supports a large change's direction, and not its size. The other quantities are unchecked. No measured shift was compared for P. No measured shift was compared for Zr.", "limits": "There is no silicon channel, gate metal or fixed charge, and the layer was put at the interface by hand. The potentials have no explicit long-range electrostatics. PET-MAD's energies favour large dipoles more than r²SCAN's do, so it probably exaggerates differences between layers. The slab's free faces can set its gap. The melt's height is fixed by an assumed volume for each oxide, which the added thickness mostly repeats.", "note": "This is one small glass. Its step scatters from glass to glass by 0.6 to 1.2 V, depending on the layer, so only the mean of many is a prediction. A state's shares are as the DFT code divides it among the atoms, and another division would give other shares.", "zero_of_the_shifts": "The blank only adds HfO₂ to HfO₂, which should shift nothing, yet its vacuum step lies 0.26 ± 0.05 V from that of the stack with no layer, for an unknown cause. So the zero of these shifts is unsure by about that much, and those from the blank were mostly more negative than the measured ones. This layer's mean shift is negative from the blank and positive from the stack with no layer, so the calculation doesn't show which way it moves a threshold.", "threshold_shift_of_all_cells_V": {"mean": -0.114, "standard_error": 0.075, "cells": 125, "mean_from_the_stack_with_no_layer": 0.138}, "r2SCAN": {"vacuum_step_hafnia_less_silica_eV": -1.867, "slab_gap_eV": 3.634, "highest_filled_state_shares": {"O": 0.95, "Si": 0.01, "Hf": 0.02, "Zr": 0.02, "P": 0.0}, "lowest_empty_state_shares": {"O": 0.4, "Si": 0.0, "Hf": 0.6, "Zr": 0.0, "P": 0.0}, "threshold_shift_V": 0.439, "largest_force_left_eV_per_angstrom": 0.528, "dopants": {"P": {"effective_coordination_number": 3.95, "oxygen_bond_angstrom": 1.544, "share_of_its_oxygens_on_Si": 0.12, "share_of_its_oxygens_on_Hf": 0.12}, "Zr": {"effective_coordination_number": 5.12, "oxygen_bond_angstrom": 2.088, "share_of_its_oxygens_on_Si": 0.27, "share_of_its_oxygens_on_Hf": 0.5}}, "Si_O_Si_bridges": 43, "oxygens_on_one_Si": 10, "O_O_bonds": 0}, "structure_from_the_learned_potentials": {"cell_angstrom": [10.5, 10.5, 30.0], "elements": "O Si Si Si O O O Si O O O Si Si O Si O Si Si Si O Si O O Si O O O Si Si O O O O O Si O O Si O O Si O O O O Si O O Si O O O O Si O Si O O O Si Si O O Si O O O O O O O O O O O O O O O Hf O O O Hf O O O Hf O O Hf O Hf O O O O Hf O O O Hf O O Hf O O Hf Hf Hf O O O Hf O Hf O O O O O Hf Hf Hf Hf O O O Hf Hf O O Hf O O O Hf Hf Hf O Hf O O O Zr O O O O Zr O O Zr O O O O O P O O O Zr O Zr O O Zr P", "tags": "0011110000011011100100011010011000111010011111001101010011111000110111101221211111121212122121112112222112212112212122121212211112221222112122211111111111111111111111111", "positions_angstrom": [[3.377, 3.662, 6.16], [4.443, 4.417, 7.144], [7.178, 6.564, 9.346], [2.605, 9.879, 15.493], [7.448, 6.955, 13.08], [10.052, 1.287, 15.794], [4.053, 10.207, 8.609], [3.452, 9.07, 7.606], [10.32, 10.194, 5.974], [0.429, 7.787, 7.257], [9.6, 4.135, 7.472], [2.798, 9.881, 12.518], [4.761, 0.204, 10.076], [0.727, 4.237, 5.517], [4.006, 1.5, 16.885], [8.935, 10.435, 9.373], [1.155, 7.055, 12.517], [1.226, 7.245, 8.606], [0.24, 4.218, 8.59], [2.368, 3.908, 13.019], [5.361, 7.169, 7.089], [0.87, 9.965, 8.429], [9.397, 2.346, 5.483], [9.54, 8.127, 10.762], [0.541, 1.054, 10.453], [4.699, 8.564, 6.702], [8.37, 1.783, 11.156], [9.644, 3.925, 5.885], [10.428, 0.563, 9.104], [2.163, 6.137, 11.597], [8.717, 9.428, 11.561], [4.219, 6.012, 7.022], [7.773, 5.666, 8.116], [6.551, 6.678, 6.097], [1.428, 1.959, 11.46], [2.35, 2.816, 10.469], [9.983, 3.671, 9.909], [0.819, 9.331, 6.929], [9.285, 2.924, 14.163], [2.749, 7.837, 8.444], [1.814, 3.294, 6.363], [8.377, 7.532, 9.826], [2.06, 0.86, 12.453], [3.364, 9.776, 14.036], [8.588, 4.462, 11.963], [3.25, 5.112, 12.356], [6.019, 4.172, 6.752], [0.948, 5.666, 8.702], [8.013, 0.207, 10.677], [6.407, 10.456, 10.372], [9.992, 1.498, 7.851], [0.903, 6.087, 13.817], [1.41, 1.772, 5.953], [3.878, 3.264, 10.107], [2.364, 9.515, 6.478], [7.235, 5.285, 6.607], [1.807, 8.58, 12.446], [4.21, 4.384, 11.232], [0.417, 7.969, 9.872], [9.287, 3.159, 11.301], [7.297, 5.49, 12.258], [4.112, 3.984, 8.669], [5.928, 7.349, 8.616], [10.37, 1.303, 6.269], [6.76, 5.785, 10.713], [0.21, 2.854, 12.164], [1.483, 3.366, 7.961], [4.674, 1.835, 10.127], [3.922, 9.975, 11.304], [10.067, 7.331, 12.088], [4.043, 6.023, 13.432], [8.346, 4.826, 5.49], [6.686, 8.113, 18.35], [3.439, 5.302, 22.699], [10.438, 0.05, 22.696], [8.658, 3.703, 20.194], [6.937, 7.829, 22.509], [2.101, 3.618, 20.352], [4.98, 6.57, 20.819], [3.565, 8.629, 20.408], [5.611, 9.063, 20.534], [4.634, 3.838, 20.538], [2.895, 5.021, 18.195], [10.439, 3.828, 24.085], [1.912, 6.464, 20.902], [8.687, 2.534, 24.456], [4.704, 2.696, 16.058], [1.688, 1.164, 22.979], [8.474, 9.59, 16.306], [5.187, 7.786, 24.465], [3.439, 3.826, 24.082], [3.396, 10.435, 19.892], [5.19, 1.163, 22.979], [8.672, 6.515, 20.914], [1.34, 1.246, 20.844], [8.595, 9.11, 20.446], [3.437, 2.575, 22.496], [7.043, 10.477, 20.31], [7.451, 0.378, 18.415], [1.692, 4.974, 24.516], [3.438, 0.048, 22.693], [8.688, 6.42, 22.996], [1.687, 2.534, 24.45], [1.651, 3.554, 15.634], [0.013, 7.071, 20.259], [8.688, 10.23, 24.513], [10.439, 5.304, 22.704], [6.853, 7.29, 20.157], [10.437, 9.083, 24.092], [3.446, 1.941, 20.187], [9.638, 7.198, 18.43], [5.188, 2.532, 24.451], [10.431, 2.579, 22.498], [8.951, 5.038, 18.497], [5.189, 4.973, 24.515], [10.375, 10.267, 20.243], [10.429, 7.83, 22.51], [8.686, 7.787, 24.471], [0.158, 5.062, 19.62], [6.937, 2.577, 22.497], [6.949, 5.404, 19.277], [8.688, 1.167, 22.982], [6.586, 3.535, 20.232], [5.19, 6.415, 22.993], [6.94, 3.826, 24.084], [6.074, 2.868, 18.522], [3.259, 2.15, 18.215], [6.334, 4.789, 13.318], [6.57, 9.467, 16.979], [3.438, 9.082, 24.088], [6.94, 5.302, 22.701], [1.689, 10.229, 24.51], [0.106, 3.123, 20.472], [5.187, 10.229, 24.511], [1.686, 7.787, 24.463], [8.69, 4.975, 24.517], [0.712, 4.118, 14.08], [3.352, 5.279, 20.042], [6.938, 9.081, 24.091], [1.19, 8.79, 20.283], [1.688, 6.416, 22.993], [6.939, 0.049, 22.696], [3.436, 7.827, 22.508], [5.498, 1.38, 20.814], [10.301, 8.433, 16.783], [8.668, 0.357, 13.863], [1.653, 7.313, 17.136], [2.77, 0.874, 16.036], [9.474, 7.584, 15.16], [6.492, 3.325, 16.612], [1.081, 9.399, 15.543], [3.455, 8.938, 16.56], [9.107, 1.339, 17.557], [5.14, 0.354, 17.108], [10.317, 4.925, 17.013], [8.816, 1.145, 20.842], [6.447, 8.321, 15.153], [6.491, 5.195, 16.041], [8.915, 1.572, 14.768], [3.605, 7.571, 18.656], [8.388, 3.3, 17.558], [10.254, 10.194, 18.277], [1.402, 3.909, 17.534], [7.632, 1.719, 15.69], [5.658, 6.278, 14.624], [4.068, 6.612, 16.284], [0.155, 2.403, 18.583], [8.242, 8.649, 14.207], [3.173, 7.491, 17.123]]}, "structure_after_r2SCAN": {"cell_angstrom": [10.5, 10.5, 30.0], "elements": "O Si Si Si O O O Si O O O Si Si O Si O Si Si Si O Si O O Si O O O Si Si O O O O O Si O O Si O O Si O O O O Si O O Si O O O O Si O Si O O O Si Si O O Si O O O O O O O O O O O O O O O Hf O O O Hf O O O Hf O O Hf O Hf O O O O Hf O O O Hf O O Hf O O Hf Hf Hf O O O Hf O Hf O O O O O Hf Hf Hf Hf O O O Hf Hf O O Hf O O O Hf Hf Hf O Hf O O O Zr O O O O Zr O O Zr O O O O O P O O O Zr O Zr O O Zr P", "tags": "0011110000011011100100011010011000111010011111001101010011111000110111101221211111121212122121112112222112212112212122121212211112221222112122211111111111111111111111111", "positions_angstrom": [[3.377, 3.662, 6.16], [4.443, 4.417, 7.144], [7.143, 6.52, 9.334], [2.854, 9.871, 15.224], [7.454, 6.882, 12.879], [10.232, 1.416, 15.099], [4.053, 10.207, 8.609], [3.452, 9.07, 7.606], [10.32, 10.194, 5.974], [0.429, 7.787, 7.257], [9.6, 4.135, 7.472], [2.898, 9.871, 12.398], [4.8, 0.225, 10.014], [0.727, 4.237, 5.517], [4.304, 1.594, 16.349], [8.949, 10.398, 9.341], [1.224, 7.117, 12.469], [1.226, 7.245, 8.606], [0.24, 4.218, 8.59], [2.384, 4.081, 12.996], [5.361, 7.169, 7.089], [0.87, 9.965, 8.429], [9.397, 2.346, 5.483], [9.533, 8.084, 10.717], [0.541, 0.995, 10.481], [4.699, 8.564, 6.702], [8.396, 1.782, 11.078], [9.644, 3.925, 5.885], [10.428, 0.563, 9.104], [2.179, 6.22, 11.483], [8.675, 9.361, 11.474], [4.219, 6.012, 7.022], [7.773, 5.666, 8.116], [6.551, 6.678, 6.097], [1.446, 1.924, 11.464], [2.357, 2.778, 10.463], [10.067, 3.608, 9.913], [0.819, 9.331, 6.929], [8.824, 2.945, 13.822], [2.749, 7.837, 8.444], [1.814, 3.294, 6.363], [8.362, 7.437, 9.852], [2.17, 0.85, 12.426], [3.659, 9.652, 13.818], [8.629, 4.499, 11.793], [3.278, 5.207, 12.263], [6.019, 4.172, 6.752], [0.948, 5.666, 8.702], [8.026, 0.214, 10.627], [6.437, 10.476, 10.3], [9.992, 1.498, 7.851], [1.069, 6.2, 13.798], [1.41, 1.772, 5.953], [3.873, 3.255, 10.094], [2.364, 9.515, 6.478], [7.235, 5.285, 6.607], [1.822, 8.649, 12.342], [4.205, 4.394, 11.179], [0.404, 7.956, 9.857], [9.344, 3.134, 11.306], [7.288, 5.39, 12.127], [4.112, 3.984, 8.669], [5.928, 7.349, 8.616], [10.37, 1.303, 6.269], [6.668, 5.686, 10.631], [0.238, 2.804, 12.208], [1.483, 3.366, 7.961], [4.705, 1.846, 10.097], [3.99, 9.944, 11.193], [10.09, 7.408, 12.105], [4.194, 6.187, 13.18], [8.346, 4.826, 5.49], [7.058, 8.465, 18.018], [3.86, 5.202, 22.139], [10.859, -0.049, 22.136], [9.035, 3.634, 19.502], [7.359, 7.729, 21.948], [2.459, 3.593, 19.723], [5.482, 6.459, 20.303], [3.976, 8.712, 19.957], [5.958, 9.033, 20.194], [5.03, 3.772, 19.97], [3.418, 5.041, 17.697], [10.86, 3.728, 23.524], [2.243, 6.312, 20.364], [9.108, 2.434, 23.896], [5.01, 2.738, 15.465], [2.109, 1.064, 22.418], [8.892, 9.653, 15.905], [5.609, 7.686, 23.904], [3.86, 3.726, 23.521], [3.794, 10.459, 19.307], [5.611, 1.064, 22.418], [9.123, 6.427, 20.381], [1.742, 1.192, 20.293], [9.015, 9.04, 19.926], [3.858, 2.475, 21.935], [7.432, 10.375, 19.772], [7.845, 0.546, 17.964], [2.113, 4.874, 23.955], [3.859, -0.052, 22.132], [9.109, 6.32, 22.436], [2.109, 2.434, 23.889], [2.07, 3.399, 15.413], [0.416, 6.979, 19.658], [9.11, 10.131, 23.952], [10.86, 5.204, 22.143], [7.314, 7.262, 19.64], [10.858, 8.984, 23.531], [3.842, 1.938, 19.652], [9.863, 7.088, 17.884], [5.61, 2.433, 23.89], [10.852, 2.479, 21.937], [9.31, 4.978, 17.769], [5.61, 4.873, 23.954], [10.782, 10.206, 19.721], [10.85, 7.731, 21.949], [9.107, 7.688, 23.91], [0.543, 4.97, 18.869], [7.358, 2.477, 21.936], [7.397, 5.442, 18.683], [9.109, 1.067, 22.421], [6.968, 3.51, 19.539], [5.612, 6.316, 22.432], [7.361, 3.726, 23.524], [6.418, 2.976, 17.818], [3.589, 2.266, 17.69], [6.387, 4.694, 13.247], [6.934, 9.712, 16.504], [3.86, 8.982, 23.527], [7.362, 5.202, 22.14], [2.111, 10.129, 23.949], [0.453, 3.063, 19.914], [5.608, 10.129, 23.95], [2.107, 7.688, 23.902], [9.111, 4.875, 23.956], [0.808, 4.233, 14.233], [3.82, 5.299, 19.55], [7.36, 8.982, 23.53], [1.575, 8.708, 19.76], [2.11, 6.317, 22.432], [7.36, -0.051, 22.136], [3.857, 7.727, 21.947], [5.923, 1.334, 20.22], [10.547, 8.386, 16.337], [8.698, 0.304, 13.393], [1.922, 7.27, 16.921], [3.031, 0.9, 15.625], [9.596, 7.507, 14.843], [6.839, 3.386, 15.891], [1.338, 9.37, 15.152], [3.614, 9.02, 16.418], [9.508, 1.28, 16.984], [5.393, 0.438, 16.677], [10.716, 4.833, 16.222], [9.243, 1.076, 20.314], [6.687, 8.45, 14.831], [6.839, 5.355, 15.777], [8.881, 1.503, 14.307], [3.975, 7.502, 18.326], [8.753, 3.267, 16.834], [10.63, 10.146, 17.77], [1.892, 3.886, 17.257], [7.741, 1.383, 15.408], [5.809, 6.391, 14.398], [4.308, 6.751, 15.895], [0.516, 2.326, 18.054], [8.441, 8.591, 13.796], [3.424, 7.528, 16.838]]}, "run_times": ["melt and quench of 2 cells with the learned potential PET-MAD, 64 runs (169 atoms): 2,249 to 5,240 s each on 4 vCPUs (AMD EPYC, Intel Xeon).", "r²SCAN relaxation, 126 runs (169 atoms): 118 to 813 s each on 16 vCPUs (AMD EPYC, Intel Xeon).", "HSE06 single point, 3 runs (169 atoms): 500 to 731 s each on 16 vCPUs (AMD EPYC)."]}